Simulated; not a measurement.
{"material": "amorphous SiO₂/largely crystalline HfO₂ with an oxide layer of Pb", "family": "dipole layers between amorphous silica and largely crystalline hafnia", "design": {"dopant": "Pb", "codopant": null, "share": 50}, "added_cations_1e14_per_cm2": {"Pb": 7.26}, "method": "Learned potentials made this structure. NEP89 quenched the two films, and PET-MAD relaxed them, and then, with every mass set to 25 u, melted the middle of the stack at 5000 K, held it at 3200 K for 4.5 ps, cooled it to 1400 K in 9 ps and then to 100 K, and relaxed it. r²SCAN at 500 eV (PAW, Γ point, dipole correction) then relaxed it for up to 12 steps, towards 0.12 eV/Å. Atoms tagged 0 stayed where the potentials put them, and those tagged 2 moved as one body. The undoped stacks' and crystalline oxides' values were calculated beforehand in the DFT code, with the same PAW files. A threshold shift is the vacuum step of a blank, which is the same stack with a layer of HfO₂, less this stack's.", "check_against_measurements": "This method missed its check: for six elements, differences between mean shifts were 0.32 V off, where 0.25 was allowed and predicting no change gives 0.44. That supports a large change's direction, and not its size. The other quantities are unchecked. No measured shift was compared for Pb.", "limits": "There is no silicon channel, gate metal or fixed charge, and the layer was put at the interface by hand. The potentials have no explicit long-range electrostatics. PET-MAD's energies favour large dipoles more than r²SCAN's do, so it probably exaggerates differences between layers. The slab's free faces can set its gap. The melt's height is fixed by an assumed volume for each oxide, which the added thickness mostly repeats.", "note": "This is one small glass. Its step scatters from glass to glass by 0.6 to 1.2 V, depending on the layer, so only the mean of many is a prediction. A state's shares are as the DFT code divides it among the atoms, and another division would give other shares.", "zero_of_the_shifts": "The blank only adds HfO₂ to HfO₂, which should shift nothing, yet its vacuum step lies 0.26 ± 0.05 V from that of the stack with no layer, for an unknown cause. So the zero of these shifts is unsure by about that much, and those from the blank were mostly more negative than the measured ones.", "threshold_shift_of_all_cells_V": {"mean": -0.876, "standard_error": 0.071, "cells": 128, "mean_from_the_stack_with_no_layer": -0.611}, "r2SCAN": {"vacuum_step_hafnia_less_silica_eV": 0.006, "slab_gap_eV": 3.398, "highest_filled_state_shares": {"Si": 0.0, "O": 0.91, "Hf": 0.04, "Pb": 0.05}, "lowest_empty_state_shares": {"Si": 0.02, "O": 0.41, "Hf": 0.05, "Pb": 0.52}, "threshold_shift_V": -1.247, "largest_force_left_eV_per_angstrom": 0.722, "dopants": {"Pb": {"effective_coordination_number": 3.83, "oxygen_bond_angstrom": 2.372, "share_of_its_oxygens_on_Si": 0.55, "share_of_its_oxygens_on_Hf": 0.5}}, "Si_O_Si_bridges": 41, "oxygens_on_one_Si": 14, "O_O_bonds": 0}, "structure_from_the_learned_potentials": {"cell_angstrom": [10.5, 10.5, 29.0], "elements": "Si Si O O O O Si Si O Si Si Si O O Si O O O O O Si Si Si O Si Si O O Si Si O Si O O O O O Si Si O O O O O O O O O O O Si O Si O O O Si O O O Si O O O O O O O O Si Si O O O O O Hf Hf Hf O O O Hf O O O O O Hf O Hf O Hf O O O O Hf O O Hf O Hf Hf Hf O O Hf Hf O Hf O O O O O Hf O O O O O Hf Hf Hf O Hf O Hf O O O O O O Hf O O O O O Hf O Hf O Pb Pb Pb Pb Pb O O O O O Pb Pb O Pb O", "tags": "1110111010001000001010101001111100010000111001100100101001011110011001011121111112121222212121211222122211121122221211122121211222111122222211211111111111111111", "positions_angstrom": [[4.192, 0.916, 16.794], [8.024, 1.134, 8.965], [2.413, 5.792, 9.415], [2.651, 1.291, 7.016], [10.091, 6.392, 13.708], [7.977, 9.946, 12.332], [4.071, 8.669, 12.268], [8.625, 1.405, 5.906], [7.885, 7.234, 12.505], [2.862, 2.906, 6.946], [1.826, 6.92, 8.299], [10.411, 3.842, 5.857], [4.01, 10.059, 13.138], [6.499, 3.457, 7.18], [7.624, 4.631, 7.224], [4.256, 3.054, 6.025], [7.015, 5.874, 6.4], [8.949, 10.359, 5.484], [5.695, 8.576, 11.964], [7.37, 8.236, 5.358], [0.227, 1.084, 10.606], [3.783, 0.12, 7.053], [3.607, 4.589, 9.593], [3.461, 9.398, 6.022], [7.306, 8.521, 11.725], [7.291, 8.768, 8.564], [8.755, 1.414, 7.55], [3.087, 2.146, 12.77], [9.024, 0.63, 12.943], [6.815, 4.028, 9.736], [0.538, 2.643, 10.532], [2.925, 3.767, 12.633], [2.096, 7.242, 5.153], [6.136, 8.044, 7.674], [7.091, 1.838, 5.42], [7.981, 4.747, 13.638], [9.135, 4.276, 6.769], [0.604, 6.722, 5.64], [6.324, 7.329, 6.211], [3.176, 3.6, 8.405], [3.212, 2.203, 16.888], [10.46, 0.521, 12.14], [7.093, 2.398, 9.487], [7.843, 4.937, 8.788], [9.776, 2.42, 5.275], [7.525, 8.247, 10.104], [1.558, 8.334, 9.033], [1.421, 3.504, 6.44], [3.222, 7.095, 7.476], [8.471, 2.175, 12.631], [3.409, 7.758, 5.998], [8.639, 8.682, 7.605], [7.476, 3.488, 12.732], [4.869, 7.239, 5.489], [3.362, 9.042, 10.845], [10.0, 7.893, 5.375], [8.78, 8.806, 5.957], [1.49, 0.242, 9.954], [7.026, 10.352, 8.812], [7.341, 4.199, 11.254], [8.498, 6.354, 13.774], [1.436, 4.424, 12.755], [3.364, 7.444, 12.973], [5.224, 0.85, 6.829], [3.758, 9.966, 8.514], [3.426, 4.046, 11.096], [5.282, 4.624, 9.514], [0.204, 5.249, 5.02], [0.657, 6.54, 7.258], [2.531, 9.55, 9.575], [5.748, 2.313, 6.308], [9.263, 0.765, 9.927], [3.46, 2.616, 19.991], [6.063, 2.33, 20.288], [7.882, 2.49, 23.975], [7.704, 2.295, 16.513], [7.038, 2.465, 18.409], [4.66, 4.305, 19.81], [4.856, 7.768, 19.747], [0.06, 10.062, 17.767], [6.092, 8.106, 18.107], [2.632, 5.995, 23.968], [10.057, 7.734, 19.845], [10.323, 2.493, 23.918], [3.218, 4.434, 18.262], [7.884, 5.989, 23.97], [2.625, 9.494, 23.972], [10.277, 7.746, 21.961], [9.028, 7.742, 23.547], [6.104, 6.016, 20.179], [6.441, 9.49, 22.447], [0.533, 2.515, 20.147], [9.029, 0.739, 23.55], [0.943, 6.068, 20.384], [7.554, 4.237, 22.158], [2.013, 0.794, 18.971], [9.009, 9.473, 20.189], [3.775, 0.741, 23.548], [5.027, 0.74, 21.963], [7.557, 0.738, 22.162], [1.863, 2.763, 18.289], [5.028, 7.739, 21.961], [3.775, 7.743, 23.545], [3.778, 4.242, 23.549], [10.401, 0.53, 19.649], [6.193, 9.534, 20.278], [0.893, 7.6, 18.216], [1.192, 5.995, 22.441], [7.588, 9.467, 18.744], [3.622, 6.057, 20.22], [6.442, 5.989, 22.446], [7.556, 7.742, 22.159], [5.027, 4.241, 21.964], [10.279, 0.741, 21.962], [1.01, 9.351, 20.276], [10.324, 5.994, 23.915], [2.202, 6.053, 18.782], [8.752, 7.876, 18.234], [3.324, 10.036, 16.836], [2.305, 7.746, 22.153], [2.307, 0.745, 22.156], [5.297, 0.927, 18.061], [6.441, 2.487, 22.448], [9.223, 1.039, 16.535], [1.189, 9.495, 22.442], [7.888, 9.785, 16.64], [4.42, 0.881, 20.004], [10.32, 9.495, 23.917], [1.192, 2.494, 22.444], [2.63, 2.494, 23.973], [5.782, 3.994, 18.174], [8.927, 6.076, 20.051], [8.43, 3.65, 19.064], [4.809, 1.123, 15.31], [5.066, 9.49, 23.915], [9.029, 4.239, 23.545], [5.072, 2.49, 23.921], [5.074, 5.994, 23.921], [7.877, 9.491, 23.98], [2.306, 4.244, 22.158], [3.666, 9.501, 19.857], [10.025, 4.398, 19.898], [10.278, 4.24, 21.959], [2.17, 9.315, 18.392], [9.343, 0.508, 14.525], [6.192, 8.535, 15.779], [9.793, 8.226, 16.273], [5.242, 3.498, 15.295], [2.477, 0.624, 14.36], [5.0, 1.255, 11.91], [0.719, 4.578, 18.307], [3.685, 4.487, 13.862], [7.888, 7.007, 15.157], [6.056, 2.877, 13.202], [0.263, 2.127, 17.164], [1.952, 6.212, 14.24], [7.438, 5.842, 18.251], [8.471, 0.914, 18.679], [0.011, 4.658, 11.092], [3.417, 7.604, 18.219]]}, "structure_after_r2SCAN": {"cell_angstrom": [10.5, 10.5, 29.0], "elements": "Si Si O O O O Si Si O Si Si Si O O Si O O O O O Si Si Si O Si Si O O Si Si O Si O O O O O Si Si O O O O O O O O O O O Si O Si O O O Si O O O Si O O O O O O O O Si Si O O O O O Hf Hf Hf O O O Hf O O O O O Hf O Hf O Hf O O O O Hf O O Hf O Hf Hf Hf O O Hf Hf O Hf O O O O O Hf O O O O O Hf Hf Hf O Hf O Hf O O O O O O Hf O O O O O Hf O Hf O Pb Pb Pb Pb Pb O O O O O Pb Pb O Pb O", "tags": "1110111010001000001010101001111100010000111001100100101001011110011001011121111112121222212121211222122211121122221211122121211222111122222211211111111111111111", "positions_angstrom": [[3.909, 0.437, 16.469], [8.026, 1.134, 8.964], [2.435, 5.824, 9.406], [2.651, 1.291, 7.016], [9.575, 5.895, 13.267], [8.057, 9.735, 12.215], [3.982, 8.793, 12.167], [8.625, 1.405, 5.906], [7.36, 7.055, 12.433], [2.862, 2.906, 6.946], [1.826, 6.92, 8.299], [10.411, 3.842, 5.857], [3.531, 10.257, 12.766], [6.499, 3.457, 7.18], [7.624, 4.631, 7.224], [4.256, 3.054, 6.025], [7.015, 5.874, 6.4], [8.949, 10.359, 5.484], [5.594, 8.935, 11.84], [7.37, 8.236, 5.358], [0.239, 1.149, 10.608], [3.783, 0.12, 7.053], [3.602, 4.616, 9.578], [3.461, 9.398, 6.022], [7.148, 8.459, 11.657], [7.291, 8.768, 8.564], [8.755, 1.414, 7.55], [2.865, 2.353, 12.84], [8.962, 0.482, 12.818], [6.802, 4.009, 9.699], [0.527, 2.698, 10.656], [2.883, 3.955, 12.626], [2.096, 7.242, 5.153], [6.136, 8.044, 7.674], [7.091, 1.838, 5.42], [7.429, 4.453, 13.646], [9.135, 4.276, 6.769], [0.604, 6.722, 5.64], [6.324, 7.329, 6.211], [3.176, 3.6, 8.405], [2.878, 1.72, 16.415], [10.457, 0.487, 12.105], [7.058, 2.381, 9.433], [7.843, 4.937, 8.788], [9.776, 2.42, 5.275], [7.456, 8.157, 10.06], [1.475, 8.386, 8.89], [1.421, 3.504, 6.44], [3.222, 7.095, 7.476], [8.323, 1.995, 12.583], [3.409, 7.758, 5.998], [8.639, 8.682, 7.605], [7.235, 3.232, 12.59], [4.869, 7.239, 5.489], [3.231, 8.731, 10.699], [10.0, 7.893, 5.375], [8.78, 8.806, 5.957], [1.525, 0.269, 9.979], [7.026, 10.352, 8.812], [7.335, 4.115, 11.211], [8.027, 6.027, 13.577], [1.501, 4.769, 12.722], [3.606, 7.55, 13.083], [5.224, 0.85, 6.829], [3.758, 9.966, 8.514], [3.417, 4.066, 11.074], [5.276, 4.622, 9.489], [0.204, 5.249, 5.02], [0.657, 6.54, 7.258], [2.482, 9.524, 9.522], [5.748, 2.313, 6.308], [9.279, 0.802, 9.915], [3.045, 2.307, 19.663], [5.621, 1.97, 19.969], [7.535, 2.057, 23.617], [7.371, 1.922, 16.265], [6.694, 2.008, 18.197], [4.366, 3.896, 19.447], [4.565, 7.349, 19.384], [-0.184, 9.677, 17.461], [5.81, 7.682, 17.73], [2.285, 5.562, 23.611], [9.767, 7.295, 19.492], [9.976, 2.06, 23.56], [2.966, 4.036, 17.828], [7.537, 5.556, 23.612], [2.278, 9.061, 23.615], [9.93, 7.313, 21.603], [8.681, 7.309, 23.19], [5.794, 5.58, 19.787], [6.094, 9.057, 22.09], [0.258, 2.064, 19.824], [8.682, 0.306, 23.192], [0.633, 5.637, 20.023], [7.208, 3.804, 21.8], [1.897, 0.385, 18.653], [8.716, 9.033, 19.857], [3.428, 0.308, 23.19], [4.68, 0.307, 21.605], [7.21, 0.305, 21.804], [1.642, 2.373, 17.964], [4.681, 7.306, 21.603], [3.428, 7.31, 23.187], [3.431, 3.809, 23.192], [10.09, 0.11, 19.332], [5.908, 9.01, 19.944], [0.609, 7.177, 17.866], [0.845, 5.562, 22.084], [7.292, 9.02, 18.43], [3.306, 5.632, 19.856], [6.095, 5.556, 22.089], [7.209, 7.308, 21.802], [4.68, 3.808, 21.607], [9.932, 0.308, 21.604], [0.708, 8.952, 19.915], [9.977, 5.561, 23.557], [1.914, 5.626, 18.415], [8.481, 7.462, 17.867], [2.992, 9.589, 16.438], [1.958, 7.313, 21.796], [1.96, 0.312, 21.799], [4.859, 0.507, 17.846], [6.094, 2.054, 22.09], [8.921, 0.688, 16.33], [0.842, 9.062, 22.085], [7.637, 9.442, 16.349], [3.903, 0.49, 19.706], [9.973, 9.062, 23.56], [0.845, 2.061, 22.087], [2.283, 2.061, 23.616], [5.491, 3.539, 17.798], [8.632, 5.634, 19.637], [8.084, 3.172, 18.85], [4.821, 0.606, 15.178], [4.719, 9.057, 23.558], [8.682, 3.806, 23.188], [4.725, 2.057, 23.564], [4.727, 5.561, 23.563], [7.53, 9.058, 23.623], [1.959, 3.81, 21.8], [3.339, 9.026, 19.534], [9.728, 3.947, 19.549], [9.931, 3.807, 21.602], [1.9, 8.876, 18.042], [9.276, 0.275, 14.38], [5.872, 8.288, 15.451], [9.542, 7.877, 15.934], [5.233, 2.948, 15.19], [1.946, 0.7, 14.105], [4.452, 1.396, 11.474], [0.452, 4.133, 17.978], [3.793, 4.664, 13.763], [7.624, 6.711, 15.001], [5.813, 2.543, 12.837], [-0.036, 1.718, 16.993], [2.324, 6.288, 14.328], [7.154, 5.427, 17.858], [8.164, 0.489, 18.421], [-0.116, 4.886, 11.245], [3.141, 7.173, 17.826]]}, "run_times": ["melt and quench of 2 cells with the learned potential PET-MAD, 64 runs (160 atoms): 1,930 to 5,071 s each on 4 vCPUs (AMD EPYC, Intel Xeon).", "r²SCAN relaxation, 128 runs (160 atoms): 90 to 915 s each on 16 vCPUs (AMD EPYC, Intel Xeon).", "HSE06 single point, 4 runs (160 atoms): 415 to 471 s each on 16 vCPUs (AMD EPYC)."]}